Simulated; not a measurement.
{"formula": "C8H8O2S2", "space_group": "P-1", "property": "band gap", "method": {"name": "HSE06, without phonons or spin–orbit coupling, but for the values that name the coupling", "program": "dft", "known_error": ""}, "notes": ["HSE06's band edges were sought on its k-mesh, at points where the ground state's bands lie at or near their edges, and where its own levels pointed to a narrower gap. So a place that symmetry doesn't fix is usually taken from those bands, and is only rough.", "Coordinates of k are in the reciprocal axes of the conventional cell."], "values": {"band_gap_eV": 1.88, "gap_type": "indirect", "valence_top_at": "near k = (−0.16, 0.22, 0.09)", "conduction_bottom_at": "near k = (0.06, 0.06, 0.34)", "least_direct_gap_eV": 1.96, "least_direct_gap_at": "near k = (0.07, 0, 0.17)", "band_gap_with_spin_orbit_eV": 1.88}, "structure": {"cell": {"a": 3.819, "b": 5.674, "c": 9.432, "alpha": 85.8, "beta": 79.73, "gamma": 87.53}, "sites": [["C", "2i", 0.0541, 0.4675, 0.3494], ["C", "2i", 0.146, 0.3191, 0.5888], ["C", "2i", 0.187, 0.2967, 0.4355], ["C", "2i", 0.2877, 0.1889, 0.123], ["H", "2i", 0.1182, 0.0483, 0.1783], ["H", "2i", 0.3344, 0.1406, 0.395], ["H", "2i", 0.3103, 0.1858, 0.0064], ["H", "2i", 0.4493, 0.8312, 0.8477], ["O", "2i", 0.2746, 0.1716, 0.6695], ["S", "2i", 0.0891, 0.4736, 0.1651]], "relaxed_in": "r²SCAN+rVV10", "starting_structure": "a measured one from the Crystallography Open Database"}, "ground_state": {"method": "r²SCAN+rVV10", "program": "dft", "energy_above_hull_meV_per_atom": 216, "band_gap_eV": 1.27, "magnetic_order": "none"}, "notes_on_the_results": {"notes": ["Spin–orbit coupling doesn't change the gap in r²SCAN on this structure, and so is taken not to change HSE06's.", "The remaining notes are on the crystal's structure and ground state.", "Its volume ends 8% smaller than in the measured structure from which it began. The calculation leaves out thermal and zero-point expansion."]}, "run_times": {"this_property": ["HSE06 single point with band energies (20 atoms, 84 k-points, bands at 9 k-points): 22 s on 16 vCPUs (AMD EPYC).", "r²SCAN single point (20 atoms, 48 k-points): 9 s on 4 vCPUs (AMD EPYC).", "r²SCAN single point (20 atoms, 200 k-points): 8 s on 16 vCPUs (AMD EPYC).", "r²SCAN single point with band energies, 3 runs (20 atoms, 48 k-points): from 6 s (bands at 68 k-points) to 8 s (bands at 177 k-points) on 16 vCPUs (AMD EPYC), summing to 21 s.", "r²SCAN+SOC single point with band energies (20 atoms, 48 k-points, with a search for the band edges over many further k-points): 9 s on 16 vCPUs (AMD EPYC).", "Together these used 17 vCPU-minutes.", "Of these, the runs added for a study of the band edges with spin–orbit coupling (methods run: r²SCAN, r²SCAN+SOC) used 11 vCPU-minutes.", "A calculation may also rest on runs that weren't added for it."]}}